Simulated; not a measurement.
{"formula": "Cs3BaMn2Br9", "space_group": "P-3m1", "property": "relaxed structure and formation energy", "method": {"name": "r²SCAN+U+rVV10 (U = 1.7 eV on Mn)", "program": "dft", "known_error": "On oxides and halides with a U in our tests, it missed measured formation enthalpies by 0.03 eV per atom and volumes by 2% on average. Its competing phases and elements may have used any of our builds. Put on one zero, their energies agreed within 0.13 meV per atom in nine of ten, but about one magnetic run in fifty ended in another state."}, "notes": ["A learned potential took the relaxation's first steps, and DFT finished it. No distortion of lower symmetry was looked for, except any that an order of spins or orbitals brings, so the crystal may be unstable against one.", "The hull is built from a list of measured and predicted phases of these elements, in the same method. Most of those were relaxed by a learned potential and then loosely by DFT, which in a few left the potential's cell as it was.", "The energies of the metals with a U, and of O₂, F₂ and Cl₂, each have a shift that is fitted to measured formation enthalpies.", "A label such as Cs1 counts that element's sites, in the structure's order.", "The formation energy is relative to bcc Cs, bcc Ba, Mn's fitted energy and solid Br₂.", "Our list of phases has no other structure of this formula, so none was compared.", "In our tests on five chlorides and bromides, the gap in r²SCAN with a U was up to 1.5 eV too narrow.", "r²SCAN+U+rVV10 can choose the wrong magnetic order, or give one to a crystal that really has none."], "structure": {"cell": {"a": 7.868, "c": 9.99}, "sites": [["Cs", "1a", 0, 0, 0], ["Cs", "2d", "1/3", "2/3", 0.308], ["Ba", "1b", 0, 0, 0.5], ["Mn", "2d", "1/3", "2/3", 0.8499], ["Br", "3e", 0.5, 0, 0], ["Br", "6i", 0.1765, 0.8235, 0.6936]], "relaxed_in": "r²SCAN+U+rVV10 (U = 1.7 eV on Mn)", "before_relaxation": {"source": "a calculated one from the Alexandria database", "space_group": "P-3m1", "cell": {"a": 7.981, "c": 10.242}, "sites": [["Cs", "1a", 0, 0, 0], ["Cs", "2d", "1/3", "2/3", 0.2928], ["Ba", "1b", 0, 0, 0.5], ["Mn", "2d", "1/3", "2/3", 0.8466], ["Br", "3e", 0.5, 0, 0], ["Br", "6i", 0.1767, 0.8233, 0.6962]]}}, "values": {"formation_energy_eV_per_atom": -1.824, "energy_above_hull_meV_per_atom": 58, "band_gap_eV": 4.29, "gap_is_direct": false, "least_direct_gap_eV": 4.33, "density_g_per_cm3": 4.23, "volume_Å3_per_atom": 35.71, "magnetic_order": "antiferromagnetic", "kind_of_order_is_decided_in_this_method": true, "net_moment_μB_per_formula_unit": 0.0, "dimensions_of_bonding": 3, "is_polar": false, "nearest_neighbours_Å": {"Mn–Br": 2.65, "Ba–Br": 3.09, "Cs–Br": 3.82}, "neighbours": {"Cs1": "12 Br (6 at 3.89 and 6 at 3.93 Å) [CsBr₁₂ cuboctahedron]", "Cs2": "12 Br (3 at 3.82, 6 at 3.94 and 3 at 4.41 Å) [CsBr₁₂ cuboctahedron]", "Ba": "6 Br at 3.09 Å [BaBr₆ octahedron, angles 85 to 95°]", "Mn": "6 Br (3 at 2.65 and 3 at 2.72 Å) [MnBr₆ octahedron]", "Br1": "2 Mn at 2.72 Å (180° apart) and 4 Cs (2 at 3.82 and 2 at 3.93 Å)", "Br2": "1 Mn at 2.65 Å, 1 Ba at 3.09 Å and 4 Cs (1 at 3.89, 2 at 3.94 and 1 at 4.41 Å)"}, "lowest_mixture_of_other_formulas": [{"formula": "CsMnBr3", "space_group": "P6_3/mmc", "share_of_atoms": 0.667, "formation_energy_eV_per_atom": -1.643, "structure_is_from": "the Materials Project"}, {"formula": "CsBa2Br5", "space_group": "P2_1/c", "share_of_atoms": 0.267, "formation_energy_eV_per_atom": -2.438, "structure_is_from": "the Materials Project"}, {"formula": "CsBr", "space_group": "Pm-3m", "share_of_atoms": 0.067, "formation_energy_eV_per_atom": -2.06, "structure_is_from": "the Materials Project"}], "energy_above_that_mixture_meV_per_atom": 58}, "notes_on_the_results": {"notes": ["Through its 6 Br, Ba shares corners with 6 Mn. Through its 6 Br, Mn shares corners with 3 Ba and 3 Mn (Mn–Br–Mn 180°). That count leaves out Cs.", "Occupations of the d shells' natural orbitals, out of 1 for each spin, with U = 1.7 eV on Mn: Mn, majority 1.00 × 3, 0.99 × 2 and minority 0.10 × 2, 0.03 × 3.", "The band gap is indirect, from A to Γ. The least direct gap lies at Γ."]}, "run_times": {"relaxation_and_ground_state": ["The learned potential PET-OMat, first guess at the structure, which DFT may not use (15 atoms): 8 s on 4 vCPUs (AMD EPYC).", "r²SCAN+U+rVV10 single point, 5 runs (15 atoms, spin-polarised): from 20 s (18 k-points, light settings) to 31 s (18 k-points) on 4 vCPUs (Intel Xeon), summing to 2.1 min.", "r²SCAN+U+rVV10 single point, 6 runs (30 atoms, spin-polarised, light settings): from 9 s (9 k-points) to 28 s (16 k-points) on 16 vCPUs (Intel Xeon), summing to 1.7 min.", "r²SCAN+U+rVV10 relaxation, 3 runs (15 atoms, spin-polarised): from 7 s (100 k-points, 2 steps) to 35 s (100 k-points, 3 steps) on 16 vCPUs, summing to 51 s.", "r²SCAN+U+rVV10 single point with band energies, 2 runs (15 atoms, 100 k-points, spin-polarised): 15 s (bands at 30 k-points) and 46 s (bands at 44 k-points) on 16 vCPUs.", "Together these used 67 vCPU-minutes."]}}